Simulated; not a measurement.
{"film": "amorphous In–Zn oxide (In:Zn = 1:3)", "defect": "an oxygen vacancy", "method": "Plane-wave PAW DFT in VASP 6.6.1, with the potentials In_d, Ga_d_GW, Zn, O and H, at 450 eV, in a periodic amorphous cell of about 72 metal atoms, made self-consistent at the one k-point (¼, ¼, ¼). Each run begins with a rough one in PBEsol, which in a charged cell gives a BRMIX warning, as it starts from neutral atoms. Every run is a single point at a structure that r²SCAN relaxed in our DFT code, in a cell that a learned potential had quenched. A defect's structure is a minimum from a search about one site. It needn't be the lowest there, nor its charge the stable one. The cell has one defect for about 100 O, and a uniform background cancels any charge. Its O are matched to the perfect film's by the least movement, which also names any vacant site, and a distance from the defect is from the nearest of that site and its H. r²SCAN and LAK are meta-GGAs, and HSE06 is a screened hybrid. A shift is a core electron's binding energy, as XPS sees it, less its element's mean in the perfect cell. An initial-state shift has no hole, and is that of the depth of r²SCAN's 1s level, for the metals too. A shift with the hole comes from the cost in total energy of taking an electron from one atom's O 1s, In 3d, Ga 2p or Zn 2p shell and out of the cell, while the valence electrons relax, without spin, and the atoms and the other core electrons are held. That cost less the 1s level's depth is set against its mean over eight O, or two atoms of that metal, drawn at random from the perfect cell, and the difference is added to the initial-state shift. A defect's cell is aligned with the perfect one on the levels of the half of the atoms that lie furthest from the defect. The atoms described are any hydroxyl's O, the nearest metal to any H on metal and, where electrons are trapped, the nearby metal or pair of metals whose spheres gain most s electrons in r²SCAN. Beside an H, those must also match the metals that hold the electrons in our DFT code. If that leaves no O or no metal, the most changed one is added, which is that within 4 Å whose 1s level the defect moves most, up or down. In, Ga and Zn count as bonded to O within 2.65, 2.35 and 2.5 Å, and to H within 2.45, 2.2 and 2.25, and H to O within 1.3.", "film's_making": "The film is modelled by 7 cubic, periodic and stoichiometric cells of 153 atoms, with no surface and no hydrogen of their own. A learned potential cooled each from a melt, at 30 K/ps from 1,900 to 700 K, at no pressure. Most compositions were cooled more slowly, but those like this one then tend to crystallise. 3 more of this film's cells were dropped for beginning to crystallise. r²SCAN relaxed the cells to zero pressure, though a cube keeps a shear stress of about 1 GPa, and aged them: it put a vacancy (neutral, and +2) or a proton at each O, or a hydride beside each metal atom, relaxed, undid that and relaxed again, and kept any form that was over 0.04 eV lower with no O–O or metal–metal bond. A wider search can still find lower ones. A sputtered or ALD film isn't made so, and its structure may differ.", "known_errors": "An initial-state shift can have the wrong sign beside a defect: in our first 450 or so defects, r²SCAN's hole added 0.4 to 1.0 eV at a hydroxyl, and took 0.3 to 1.0 eV from a metal with trapped electrons, 0.2 ± 0.1 from a hydride's metal and 0.1 ± 0.2 from an O beside a vacancy. Beside a charged defect that was alone, with no free carriers, the shifts would be roughly 0.2 eV higher for each positive charge and lower for each negative one, which can be 100% of them, and that isn't added. The few drawn atoms leave the zero of the shifts with a hole unsure by about 0.04 eV, or 8% of a shift of 0.5 eV. In five defects' cells, a cutoff of 600 eV or four k-points moved r²SCAN's shifts by at most 0.01 eV, or 2% of their mean size. Between gases, such shifts were within about 5% of those of PySCF with all electrons, though each metal had only two or three gases. No larger cell was tried, and no second code has repeated a film.", "lab_check": "Against hydroxyls' measured O 1s shifts in eight crystalline hydroxides and oxyhydroxides, r²SCAN's were 14% (0.16 eV) off on average, mostly too small, which passes our bar of 25%. LAK's and HSE06's were 12% off. In amorphous InGaZnO₄, ZnGa₂O₄ and ZnAl₂O₄, seven separations of O 1s from a metal's line, less the same in that metal's own oxide, were 92% (0.23 eV) off in r²SCAN, which misses that bar, though the sources themselves scatter by 0.1 to 0.3 eV. The shifts of metal–metal bonds in GaSe and InSe had the right sign and were 33% too small, but are too few for a test. No shift at a vacancy or a hydride was checked.", "series": "XPS shifts: oxygen vacancies in amorphous In–Zn oxide (In:Zn = 1:3)", "cell": {"name": "cell 6, site 146", "atoms_with_no_defect": "In18 Zn54 O81", "side_Å": 12.46, "film's_density_g/cm³": 6.03}, "charge": "+2", "metals_about_the_vacant_site_in_the_perfect_film": "In2Zn2", "atoms_within_4_Å_of_the_defect_or_described_below,_by_their_numbers_in_this_cell,_xyz_in_Å": "the vacant site: 0.00 0.00 0.00; O 82: 0.91 0.76 1.64; Zn 70: -0.95 -2.01 0.47; O 127: 2.05 -0.76 -0.94; Zn 67: 2.07 -0.79 0.96; In 8: 0.98 0.50 -2.19; In 5: -1.15 0.83 2.16; O 94: -1.02 -1.24 2.16; O 136: -1.07 1.01 -2.32; O 113: -2.47 1.41 0.49; Zn 19: 1.40 2.42 0.86; O 141: 1.50 2.32 -1.18; O 95: -2.54 -1.61 -0.46; O 131: 0.06 -1.52 -2.74; Zn 21: 1.23 -2.52 -1.52; O 122: 0.27 -3.29 0.01; In 10: -2.03 -1.06 -2.47; Zn 53: -3.60 -0.19 0.47", "about_this_form": ["A wider search in r²SCAN has since found a lower form at this site and charge."], "atoms": [{"line": "O 1s of atom 127", "is": "the most changed O within 4 Å", "neighbours_(and_how_many_O_each_metal_has)": "Zn at 1.90 Å (4 O), Zn at 2.02 Å (4 O), Zn at 2.04 Å (4 O), In at 2.07 Å (5 O)", "from_the_defect_Å": 2.38, "in_the_perfect_film": "Zn at 1.92 Å (4 O), Zn at 1.95 Å (4 O), Zn at 2.02 Å (4 O), In at 2.15 Å (6 O)", "moved_from_there_Å": 0.27, "initial-state_shift_in_r²SCAN_eV": 0.54, "of_which_the_change_from_the_perfect_film_eV": 0.53, "shift_with_the_hole_eV": {"r²SCAN": 0.59, "LAK": 0.58, "HSE06": 0.61}}, {"line": "Zn 2p of atom 70", "is": "the most changed metal within 4 Å", "neighbours": "O at 1.83, 1.85 and 1.88 Å; nearest metal Zn at 2.79 Å", "from_the_defect_Å": 2.27, "in_the_perfect_film": "O at 1.88, 1.94, 1.95 and 1.96 Å; nearest metal Zn at 2.90 Å", "moved_from_there_Å": 0.31, "initial-state_shift_in_r²SCAN_eV": 1.02, "of_which_the_change_from_the_perfect_film_eV": 1.22, "shift_with_the_hole_eV": {"r²SCAN": 0.78, "LAK": 0.76, "HSE06": 0.86}}], "other_atoms_within_4_Å": {"columns": "the atom (and its neighbours), its distance from the defect in Å, its initial-state shift in r²SCAN, and the change in that from the perfect film, in eV", "rows": ["O 82 (InZn3) 2.02 0.34 0.48", "Zn 67 (4 O) 2.41 0.76 0.24", "In 8 (5 O, was 6 O) 2.45 0.27 0.56", "In 5 (5 O) 2.58 0.17 0.27", "O 94 (InZn3) 2.70 0.45 0.53", "O 136 (In4) 2.75 0.29 0.29", "O 113 (In3Zn) 2.89 0.12 0.06", "Zn 19 (4 O) 2.93 0.10 -0.04", "O 141 (In3Zn) 3.01 0.26 -0.02", "O 95 (InZn3) 3.04 0.74 0.32", "O 131 (In2Zn2) 3.13 0.33 0.38", "Zn 21 (4 O) 3.19 0.01 0.18", "O 122 (Zn4) 3.30 0.47 0.26", "In 10 (5 O) 3.36 0.03 0.05", "Zn 53 (4 O) 3.64 0.03 0.18"]}, "initial-state_shifts_in_r²SCAN_of_the_cell's_80_O": {"mean_change_from_the_perfect_film_of_the_9_within_4_Å_eV": 0.32, "greatest_eV": {"here": 0.74, "at_the_same_sites_in_the_perfect_film": 0.8}, "number_over_+0.8_eV": {"here": 0, "at_the_same_sites_in_the_perfect_film": 1}}, "rough_addition_to_the_shifts_beside_the_defect_if_it_were_alone,_with_no_background_or_free_carriers,_as_a_point_charge_in_the_film's_calculated_static_permittivity_eV": 0.4, "mean_seconds_for_one_hole_on_16_vCPUs,_with_the_last_two_starting_from_r²SCAN's_orbitals": {"the start in PBEsol": 230, "r²SCAN": 434, "LAK": 478, "HSE06": 1998}, "run_times": ["r²SCAN ground state, with core levels and field gradients, in VASP, 2 runs (152 to 153 atoms): 483 to 536 s each on 16 vCPUs (Intel Xeon).", "single points with a core hole in r²SCAN, then LAK, then HSE06, in VASP, 2 runs (152 atoms): 2,960 to 3,323 s each on 16 vCPUs (AMD EPYC, Intel Xeon).", "LAK ground state, with core levels and field gradients, in VASP (152 atoms): 970 s on 16 vCPUs (AMD EPYC).", "HSE06 ground state, with core levels and field gradients, in VASP (152 atoms): 2,832 s on 16 vCPUs (AMD EPYC)."]}